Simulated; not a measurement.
{"formula": "NiPdSi", "space_group": "P-62m", "property": "orbital make-up of the electronic states", "method": {"name": "r²SCAN, with Löwdin's projections of the states", "program": "our DFT code", "known_error": "In our tests on 61 crystals, our DFT code and VASP agreed within 0.05 eV on a centre and 1 point on a share nine times in ten, but another choice of orbitals often changes a share by 10 to 60% of itself, and typically moves a centre by 0.1 eV, or by 0.3 for an early metal's d and 0.7 for a metal's p."}, "notes": ["Our DFT code projects the states on free atoms' orbitals, made orthogonal by Löwdin's method, and our own script averages over energy, so counts and shares are approximate.", "A shell's centre is the mean energy of the middle 80% of its filled states, over all its element's atoms, and its marks are the means around their 10% and 90% points. Its count includes its share of the bonds, so a formally empty shell has one too.", "Energies are from the Fermi level, and states are counted down to −12 eV, or −17 for Si 3p. A shell may have gaps between its marks, so its centre is a mean and needn't be a level. Weight in a distant band can pull a mark far out, and the centre too.", "Densities of states are of both spins, and are converged to about 5%, except beside narrow peaks and in dips. Those at the Fermi level are averaged over about 0.1 eV, so beside a steep edge they take in its tail.", "The rest of the states lies in shells that aren't named, such as most elements' outer s, or in no orbital, as between the atoms. Most metals' empty p shells aren't projected on, so their neighbours' counts and shares take in part of that weight.", "The remaining notes are on the crystal's structure and ground state.", "A real form can lie above another if it is made at high pressure or temperature. DFT can also misrank two forms, as r²SCAN puts rutile above anatase, and hcp Co above bcc."], "caution": "The crystal's structure or ground state is in some doubt; see the notes after the results.", "values": {"filled_shells": {"Ni 3d": {"electrons_per_atom": 8.9, "centre_eV": -2.13, "lower_mark_eV": -4.3, "upper_mark_eV": -1.0}, "Pd 4d": {"electrons_per_atom": 9.3, "centre_eV": -3.88, "lower_mark_eV": -6.0, "upper_mark_eV": -1.6}, "Si 3p": {"electrons_per_atom": 2.9, "centre_eV": -4.52, "lower_mark_eV": -7.0, "upper_mark_eV": -1.0}}, "states_at_the_fermi_level_per_eV_per_atom": 0.23, "mean_states_per_eV_per_atom_in_ranges_from_the_fermi_level": {"−1.5 to 0 eV": 0.8, "−0.3 to 0 eV": 0.31, "0 to 0.3 eV": 0.17, "0 to 1.5 eV": 0.25}, "shares_at_the_fermi_level_percent": {"Si 3p": 34, "Ni 3d": 31, "Pd 4d": 18, "the rest": 17}, "states_at_the_fermi_level_per_eV_per_atom_of_its_element": {"Ni 3d": 0.22, "Pd 4d": 0.12, "Si 3p": 0.24}}, "structure": {"cell": {"a": 6.086, "c": 3.489}, "sites": [["Ni", "3f", 0.2529, 0, 0], ["Pd", "3g", 0.5996, 0, 0.5], ["Si", "1b", 0, 0, 0.5], ["Si", "2c", "1/3", "2/3", 0]], "relaxed_in": "r²SCAN", "starting_structure": "a calculated one from the Materials Project"}, "ground_state": {"method": "r²SCAN", "program": "our DFT code", "energy_above_hull_meV_per_atom": 41, "magnetic_order": "none"}, "notes_on_the_results": {"notes": ["Within 1.5 eV of the Fermi level the density of states, per eV and atom and averaged over about 0.1 eV, is highest (1.55) at −1.15 eV. It stays above half of that from −2.83 to −0.78 eV. Within 1.5 eV of the Fermi level it is lowest (0.12) at +0.30 eV.", "The remaining notes are on the crystal's structure and ground state.", "The crystal lies 41 meV per atom above another structure of this formula, one built by analogy with a form of NiPdGe, in space group P4/nmm."]}, "run_times": {"this_property": ["Our DFT code, r²SCAN single point with density of states (9 atoms, 490 k-points, 3,211-point k-mesh for the density of states): 33 s on 16 vCPUs (AMD EPYC)."]}}